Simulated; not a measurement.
{"formula": "MoCo4Ni15", "space_group": "P4/mmm", "property": "magnetic ground state among collinear orders", "method": {"name": "r²SCAN", "program": "dft", "known_error": "On metals of V to Ni other than oxides and halides in our tests, it told rightly whether a magnet has a net moment or is an antiferromagnet in 82 of 96, made strong magnets' net moments 14% too large on average, and gave moments to 13 of 22 that have no magnetic order. Its competing phases and elements may have used any of our builds. Put on one zero, their energies agreed within 0.13 meV per atom in nine of ten, but about one magnetic run in fifty ended in another state."}, "notes": ["The moments are spins alone, and a site's is that within a sphere whose radius is about 0.4 of its atom's shortest bond.", "A label such as Co1 counts that element's sites, in the structure's order.", "r²SCAN puts the magnetic metals Cr, Fe and Co too low in energy beside many of their compounds, so one that has been made can seem unstable, most of all where that element is among its competing phases.", "Plain r²SCAN's moments in the antiferromagnetic metals that we tested were about right where the measured ones are large, but 1 to 2 μB too high where those are about 2 μB or less. Plain r²SCAN also gives moments, small or large, to many metals that have no magnetic order."], "caution": "Some of these results are doubtful; see the notes after them.", "structure": {"cell": {"a": 3.516, "c": 17.566}, "sites": [["Mo", "1a", 0, 0, 0], ["Co", "2g", 0, 0, 0.2056], ["Co", "2g", 0, 0, 0.4012], ["Ni", "1c", 0.5, 0.5, 0], ["Ni", "2e", 0, 0.5, 0.5], ["Ni", "2h", 0.5, 0.5, 0.2032], ["Ni", "2h", 0.5, 0.5, 0.4012], ["Ni", "4i", 0, 0.5, 0.1033], ["Ni", "4i", 0, 0.5, 0.303]], "relaxed_in": "r²SCAN", "starting_structure": "a calculated one from the Alexandria database"}, "values": {"magnetic_order": "antiferromagnetic", "kind_of_order_is_decided_in_this_method": false, "net_moment_μB_per_formula_unit": 0.0, "site_moments_μB": {"Co1": [2.09, -2.09], "Co2": [2.12, -2.12], "Ni2": [0.8, -0.8], "Ni3": [0.77, -0.77], "Ni4": [0.77, -0.77], "Ni5": [0.41, -0.41], "Ni6": [0.79, -0.79]}, "list_of_orders": [{"order": "the ground state's order (spins opposed in none of the Co1–Ni6 pairs at 2.45 Å, none of the Ni4–Ni6 pairs at 2.46 Å, none of the Co2–Ni2 pairs at 2.47 Å and all of the Ni3–Ni3 pairs at 7.14 Å)", "energy_meV_per_magnetic_atom": -1.3}, {"order": "parallel spins", "energy_meV_per_magnetic_atom": 0}, {"order": "parallel spins with another filling of the orbitals", "energy_meV_per_magnetic_atom": 7.2}, {"order": "spins opposed in all of the Co1–Ni6 pairs at 2.45 Å, none of the Ni4–Ni6 pairs at 2.46 Å, none of the Co2–Ni2 pairs at 2.47 Å and all of the Ni3–Ni3 pairs at 7.14 Å", "energy_meV_per_magnetic_atom": 40}]}, "ground_state": {"method": "r²SCAN", "program": "dft", "energy_above_hull_meV_per_atom": 45}, "notes_on_the_results": {"notes": ["By their coarse meshes of k-points, the list's energies can be several meV off.", "The magnetic order is undecided, since the lowest states are too close to rank with confidence. One of them has a net moment of 16.7 μB per formula unit, and the values are for another. Spins are parallel out to 7.03 Å, and opposed in all of the Ni3–Ni3 pairs at 7.14 Å and in all of the Co1–Co1 pairs at 7.22 Å. That leaves out the Ni atoms with smaller moments.", "This is the lowest state found from 55 collinear starts. The list's distances and energies, per magnetic atom, are from rougher runs with fewer k-points, on the structure relaxed from parallel spins. With the full k-points, and relaxed only where that promised a gain, this state lies 1.5 meV per magnetic atom below parallel spins. Relaxing this order promised next to no gain, so its structure is the one to which the parallel start relaxed. The list leaves out further states, from +6.2 up. The atoms that count as magnetic here are all of the Co and 2/3 of the Ni."]}}